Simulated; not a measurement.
{"formula": "CsSbO(OH)4", "space_group": "P-1", "property": "infrared spectrum", "method": {"name": "r²SCAN, from the harmonic vibrations at Γ and the Born charges", "program": "dft", "known_error": "In our tests of r²SCAN on 200 measured infrared and Raman lines of 41 crystals, half of the frequencies were within 1.6% and nine in ten within 7%, soft ones worst, but no intensity was compared with a measurement."}, "notes": ["By symmetry, the optical modes are 33Ag, seen in Raman spectra alone; and 30Au, seen in infrared spectra alone.", "Only a few kinds of bond are examined in naming a mode's motion, so it may also stretch others.", "The lines are at their harmonic, transverse frequencies. Stability away from Γ wasn't calculated. Intensities are areas, averaged over directions and for a mole of the formula as it's written. A relative one has the largest as 100, and is null where symmetry forbids the line. Only the main shares of the kinetic energy are given.", "Harmonic stretches of bonds to H lie several per cent above the real ones.", "The values leave out spin–orbit coupling.", "The remaining notes are on the crystal's structure and ground state.", "The gap in r²SCAN is typically 20 to 30% too narrow, by our tests."], "structure": {"cell": {"a": 6.514, "b": 6.559, "c": 7.506, "alpha": 90.54, "beta": 109.49, "gamma": 112.58}, "sites": [["Cs", "2i", 0.1684, 0.0159, 0.2868], ["Sb", "2i", 0.4603, 0.6332, 0.1423], ["O", "2i", 0.2212, 0.5579, 0.2667], ["O", "2i", 0.2477, 0.7308, 0.9358], ["O", "2i", 0.3158, 0.3251, 0.9959], ["O", "2i", 0.3321, 0.4541, 0.6331], ["O", "2i", 0.3679, 0.0573, 0.7222], ["H", "2i", 0.0833, 0.6171, 0.8752], ["H", "2i", 0.2792, 0.5216, 0.3956], ["H", "2i", 0.2733, 0.5435, 0.6886], ["H", "2i", 0.3399, 0.9484, 0.8103]], "relaxed_in": "r²SCAN", "starting_structure": "a calculated one from the Materials Project"}, "values": {"infrared_active_lines": 30, "strongest_line_cm-1": 3374, "its_intensity_km_per_mol": 2715, "total_intensity_km_per_mol": 8688, "highest_polar_longitudinal_frequency_cm-1": 3700, "lines": [{"frequency_cm-1": 52, "symmetry": "Ag", "relative_intensity": null, "raman_active": true, "kinetic_energy": "Cs 92%"}, {"frequency_cm-1": 57, "symmetry": "Ag", "relative_intensity": null, "raman_active": true, "kinetic_energy": "Cs 95%"}, {"frequency_cm-1": 68, "symmetry": "Au", "relative_intensity": 1, "raman_active": false, "kinetic_energy": "Cs 57%, Sb 21%, O 21%"}, {"frequency_cm-1": 70, "symmetry": "Ag", "relative_intensity": null, "raman_active": true, "kinetic_energy": "Cs 91%"}, {"frequency_cm-1": 71, "symmetry": "Au", "relative_intensity": 0, "raman_active": false, "kinetic_energy": "Cs 54%, Sb 23%, O 22%"}, {"frequency_cm-1": 77, "symmetry": "Au", "relative_intensity": 1, "raman_active": false, "kinetic_energy": "Cs 58%, Sb 21%, O 20%"}, {"frequency_cm-1": 93, "symmetry": "Ag", "relative_intensity": null, "raman_active": true, "kinetic_energy": "O 61%, Sb 27%", "motion": "turns Sb₂O₁₀H₈ groups"}, {"frequency_cm-1": 100, "symmetry": "Au", "relative_intensity": 0, "raman_active": false, "kinetic_energy": "O 83%", "motion": "bends Sb₂O₁₀H₈ groups"}, {"frequency_cm-1": 113, "symmetry": "Ag", "relative_intensity": null, "raman_active": true, "kinetic_energy": "Sb 49%, O 43%", "motion": "turns Sb₂O₁₀H₈ groups"}, {"frequency_cm-1": 139, "symmetry": "Ag", "relative_intensity": null, "raman_active": true, "kinetic_energy": "O 55%, Sb 40%", "motion": "turns Sb₂O₁₀H₈ groups"}, {"frequency_cm-1": 152, "symmetry": "Au", "relative_intensity": 0, "raman_active": false, "kinetic_energy": "O 95%", "motion": "bends Sb₂O₁₀H₈ groups"}, {"frequency_cm-1": 156, "symmetry": "Ag", "relative_intensity": null, "raman_active": true, "kinetic_energy": "O 85%", "motion": "bends Sb₂O₁₀H₈ groups"}, {"frequency_cm-1": 172, "symmetry": "Ag", "relative_intensity": null, "raman_active": true, "kinetic_energy": "O 87%", "motion": "bends Sb₂O₁₀H₈ groups"}, {"frequency_cm-1": 227, "symmetry": "Ag", "relative_intensity": null, "raman_active": true, "kinetic_energy": "O 58%, Sb 40%", "motion": "bends Sb₂O₁₀H₈ groups"}, {"frequency_cm-1": 228, "symmetry": "Ag", "relative_intensity": null, "raman_active": true, "kinetic_energy": "O 84%", "motion": "bends Sb₂O₁₀H₈ groups"}, {"frequency_cm-1": 229, "symmetry": "Au", "relative_intensity": 2, "raman_active": false, "kinetic_energy": "O 85%", "motion": "bends Sb₂O₁₀H₈ groups"}, {"frequency_cm-1": 232, "symmetry": "Au", "relative_intensity": 2, "raman_active": false, "kinetic_energy": "O 88%", "motion": "bends Sb₂O₁₀H₈ groups"}, {"frequency_cm-1": 252, "symmetry": "Ag", "relative_intensity": null, "raman_active": true, "kinetic_energy": "O 82%", "motion": "bends Sb₂O₁₀H₈ groups"}, {"frequency_cm-1": 263, "symmetry": "Au", "relative_intensity": 8, "raman_active": false, "kinetic_energy": "O 77%, Sb 19%", "motion": "bends Sb₂O₁₀H₈ groups"}, {"frequency_cm-1": 264, "symmetry": "Ag", "relative_intensity": null, "raman_active": true, "kinetic_energy": "O 87%", "motion": "bends Sb₂O₁₀H₈ groups"}, {"frequency_cm-1": 286, "symmetry": "Au", "relative_intensity": 0, "raman_active": false, "kinetic_energy": "O 90%", "motion": "bends Sb₂O₁₀H₈ groups"}, {"frequency_cm-1": 304, "symmetry": "Ag", "relative_intensity": null, "raman_active": true, "kinetic_energy": "O 70%, Sb 27%", "motion": "bends Sb₂O₁₀H₈ groups"}, {"frequency_cm-1": 317, "symmetry": "Au", "relative_intensity": 3, "raman_active": false, "kinetic_energy": "O 85%", "motion": "bends Sb₂O₁₀H₈ groups"}, {"frequency_cm-1": 321, "symmetry": "Ag", "relative_intensity": null, "raman_active": true, "kinetic_energy": "O 74%, Sb 17%", "motion": "bends Sb₂O₁₀H₈ groups"}, {"frequency_cm-1": 328, "symmetry": "Au", "relative_intensity": 0, "raman_active": false, "kinetic_energy": "O 84%", "motion": "bends Sb₂O₁₀H₈ groups"}, {"frequency_cm-1": 353, "symmetry": "Ag", "relative_intensity": null, "raman_active": true, "kinetic_energy": "O 88%", "motion": "bends Sb₂O₁₀H₈ groups"}, {"frequency_cm-1": 361, "symmetry": "Au", "relative_intensity": 5, "raman_active": false, "kinetic_energy": "O 83%", "motion": "bends Sb₂O₁₀H₈ groups"}, {"frequency_cm-1": 441, "symmetry": "Au", "relative_intensity": 4, "raman_active": false, "kinetic_energy": "H 91%", "motion": "bends Sb₂O₁₀H₈ groups"}, {"frequency_cm-1": 454, "symmetry": "Ag", "relative_intensity": null, "raman_active": true, "kinetic_energy": "H 90%", "motion": "bends Sb₂O₁₀H₈ groups"}, {"frequency_cm-1": 484, "symmetry": "Ag", "relative_intensity": null, "raman_active": true, "kinetic_energy": "O 93%", "motion": "stretches Sb–O antisymmetrically"}, {"frequency_cm-1": 495, "symmetry": "Au", "relative_intensity": 6, "raman_active": false, "kinetic_energy": "O 94%", "motion": "stretches Sb–O antisymmetrically"}, {"frequency_cm-1": 529, "symmetry": "Ag", "relative_intensity": null, "raman_active": true, "kinetic_energy": "O 96%", "motion": "stretches Sb–O antisymmetrically"}, {"frequency_cm-1": 534, "symmetry": "Au", "relative_intensity": 7, "raman_active": false, "kinetic_energy": "O 91%", "motion": "stretches Sb–O"}, {"frequency_cm-1": 548, "symmetry": "Ag", "relative_intensity": null, "raman_active": true, "kinetic_energy": "O 82%", "motion": "stretches Sb–O antisymmetrically"}, {"frequency_cm-1": 552, "symmetry": "Au", "relative_intensity": 12, "raman_active": false, "kinetic_energy": "O 81%", "motion": "stretches Sb–O antisymmetrically"}, {"frequency_cm-1": 570, "symmetry": "Au", "relative_intensity": 8, "raman_active": false, "kinetic_energy": "O 81%", "motion": "stretches Sb–O antisymmetrically"}, {"frequency_cm-1": 585, "symmetry": "Ag", "relative_intensity": null, "raman_active": true, "kinetic_energy": "O 84%", "motion": "stretches Sb–O antisymmetrically"}, {"frequency_cm-1": 598, "symmetry": "Au", "relative_intensity": 7, "raman_active": false, "kinetic_energy": "O 84%", "motion": "stretches Sb–O antisymmetrically"}, {"frequency_cm-1": 618, "symmetry": "Ag", "relative_intensity": null, "raman_active": true, "kinetic_energy": "O 88%", "motion": "stretches Sb–O"}, {"frequency_cm-1": 621, "symmetry": "Au", "relative_intensity": 6, "raman_active": false, "kinetic_energy": "O 95%", "motion": "stretches Sb–O"}, {"frequency_cm-1": 634, "symmetry": "Ag", "relative_intensity": null, "raman_active": true, "kinetic_energy": "O 95%", "motion": "stretches Sb–O"}, {"frequency_cm-1": 737, "symmetry": "Au", "relative_intensity": 11, "raman_active": false, "kinetic_energy": "H 95%", "motion": "bends Sb₂O₁₀H₈ groups"}, {"frequency_cm-1": 752, "symmetry": "Ag", "relative_intensity": null, "raman_active": true, "kinetic_energy": "H 96%", "motion": "bends Sb₂O₁₀H₈ groups"}, {"frequency_cm-1": 789, "symmetry": "Ag", "relative_intensity": null, "raman_active": true, "kinetic_energy": "H 96%", "motion": "bends Sb₂O₁₀H₈ groups"}, {"frequency_cm-1": 800, "symmetry": "Ag", "relative_intensity": null, "raman_active": true, "kinetic_energy": "H 97%", "motion": "bends Sb₂O₁₀H₈ groups"}, {"frequency_cm-1": 802, "symmetry": "Au", "relative_intensity": 7, "raman_active": false, "kinetic_energy": "H 96%", "motion": "bends Sb₂O₁₀H₈ groups"}, {"frequency_cm-1": 821, "symmetry": "Au", "relative_intensity": 0, "raman_active": false, "kinetic_energy": "H 96%", "motion": "bends Sb₂O₁₀H₈ groups"}, {"frequency_cm-1": 990, "symmetry": "Au", "relative_intensity": 5, "raman_active": false, "kinetic_energy": "H 94%", "motion": "bends Sb₂O₁₀H₈ groups"}, {"frequency_cm-1": 1018, "symmetry": "Ag", "relative_intensity": null, "raman_active": true, "kinetic_energy": "H 91%", "motion": "bends Sb₂O₁₀H₈ groups"}, {"frequency_cm-1": 1050, "symmetry": "Au", "relative_intensity": 7, "raman_active": false, "kinetic_energy": "H 94%", "motion": "bends Sb₂O₁₀H₈ groups"}, {"frequency_cm-1": 1080, "symmetry": "Ag", "relative_intensity": null, "raman_active": true, "kinetic_energy": "H 94%", "motion": "bends Sb₂O₁₀H₈ groups"}, {"frequency_cm-1": 1109, "symmetry": "Ag", "relative_intensity": null, "raman_active": true, "kinetic_energy": "H 94%", "motion": "bends Sb₂O₁₀H₈ groups"}, {"frequency_cm-1": 1113, "symmetry": "Au", "relative_intensity": 2, "raman_active": false, "kinetic_energy": "H 93%", "motion": "bends Sb₂O₁₀H₈ groups"}, {"frequency_cm-1": 1138, "symmetry": "Au", "relative_intensity": 4, "raman_active": false, "kinetic_energy": "H 93%", "motion": "bends Sb₂O₁₀H₈ groups"}, {"frequency_cm-1": 1173, "symmetry": "Ag", "relative_intensity": null, "raman_active": true, "kinetic_energy": "H 95%", "motion": "bends Sb₂O₁₀H₈ groups"}, {"frequency_cm-1": 3322, "symmetry": "Ag", "relative_intensity": null, "raman_active": true, "kinetic_energy": "H 94%", "motion": "stretches O–H"}, {"frequency_cm-1": 3325, "symmetry": "Au", "relative_intensity": 76, "raman_active": false, "kinetic_energy": "H 94%", "motion": "stretches O–H"}, {"frequency_cm-1": 3374, "symmetry": "Ag", "relative_intensity": null, "raman_active": true, "kinetic_energy": "H 94%", "motion": "stretches O–H"}, {"frequency_cm-1": 3374, "symmetry": "Au", "relative_intensity": 100, "raman_active": false, "kinetic_energy": "H 94%", "motion": "stretches O–H"}, {"frequency_cm-1": 3405, "symmetry": "Ag", "relative_intensity": null, "raman_active": true, "kinetic_energy": "H 94%", "motion": "stretches O–H"}, {"frequency_cm-1": 3434, "symmetry": "Au", "relative_intensity": 26, "raman_active": false, "kinetic_energy": "H 94%", "motion": "stretches O–H"}, {"frequency_cm-1": 3695, "symmetry": "Ag", "relative_intensity": null, "raman_active": true, "kinetic_energy": "H 94%", "motion": "stretches O–H"}, {"frequency_cm-1": 3696, "symmetry": "Au", "relative_intensity": 8, "raman_active": false, "kinetic_energy": "H 94%", "motion": "stretches O–H"}]}, "ground_state": {"method": "r²SCAN", "program": "dft", "energy_above_hull_meV_per_atom": 0, "magnetic_order": "none"}, "notes_on_the_results": {"notes": ["The Born charges, as means over directions and each element's atoms, are 1.34 for Cs, 4.03 for Sb, −1.52 for O and 0.55 for H. A line's dipole needn't follow from the mean Born charges, since their principal values run from −2.19 to −1.02 for O and from 0.17 to 1.35 for H."]}, "run_times": {"this_property": ["r²SCAN DFPT Γ-point phonons, permittivity and Born charges with their ground state (22 atoms, 48 k-points, further k-points of its own for the field's response): 63 s on 16 vCPUs (AMD EPYC)."]}}